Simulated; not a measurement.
{"formula": "ZnAl2Te4", "space_group": "P-42m", "property": "relaxed structure and formation energy", "method": {"name": "r²SCAN+rVV10", "program": "our DFT code"}, "notes": ["A learned potential took the relaxation's first steps, and DFT finished it. No distortion of lower symmetry was looked for, except any that an order of spins or orbitals brings, so the crystal may be unstable against one.", "The values with spin–orbit coupling rest on a further run, with no atom moved. All the others leave it out. In our tests on six compounds, our DFT code and VASP differed by 0.01 eV per atom on average in the coupling's effect on the formation energy.", "The hull is built from a list of measured and predicted phases of these elements, in the same method. Most of those were relaxed by a learned potential and then loosely by DFT, which in a few left the potential's cell as it was.", "The formation energy is relative to hcp Zn, fcc Al and trigonal Te.", "The gap in r²SCAN+rVV10 is typically 20 to 30% too narrow, by our tests.", "With spin–orbit coupling a gap in r²SCAN+rVV10 is usually too narrow, so it needn't be nearer the real one than the gap without."], "structure": {"cell": {"a": 5.91, "c": 6.054}, "sites": [["Zn", "1a", 0, 0, 0], ["Al", "2f", 0.5, 0, 0.5], ["Te", "4n", 0.2668, 0.2668, 0.235]], "relaxed_in": "r²SCAN+rVV10", "before_relaxation": {"source": "a calculated one from the Alexandria database", "space_group": "P-42m", "cell": {"a": 5.981, "c": 6.143}, "sites": [["Zn", "1a", 0, 0, 0], ["Al", "2f", 0.5, 0, 0.5], ["Te", "4n", 0.2674, 0.2674, 0.2361]]}}, "values": {"formation_energy_eV_per_atom": -0.546, "energy_above_hull_meV_per_atom": 6, "cohesive_energy_eV_per_atom": 3.29, "band_gap_eV": 1.91, "gap_is_direct": true, "least_direct_gap_eV": 1.91, "density_g_per_cm3": 4.94, "volume_Å3_per_atom": 30.21, "magnetic_order": "none", "formation_energy_with_spin_orbit_eV_per_atom": -0.535, "band_gap_with_spin_orbit_eV": 1.68, "least_direct_gap_with_spin_orbit_eV": 1.68, "dimensions_of_bonding": 3, "is_polar": false, "nearest_neighbours_Å": {"Al–Te": 2.64, "Zn–Te": 2.65}, "neighbours": {"Zn": "4 Te at 2.65 Å [ZnTe₄ tetrahedron, angles 107 to 115°]", "Al": "4 Te at 2.64 Å [AlTe₄ tetrahedron, angles 105 to 117°]", "Te": "2 Al at 2.64 Å and 1 Zn at 2.65 Å"}, "lowest_mixture_of_other_formulas": [{"formula": "Al2Te3", "space_group": "P2_1/c", "share_of_atoms": 0.714, "formation_energy_eV_per_atom": -0.526, "structure_is_from": "the Materials Project"}, {"formula": "ZnTe", "space_group": "F-43m", "share_of_atoms": 0.286, "formation_energy_eV_per_atom": -0.534, "structure_is_from": "the Materials Project"}], "energy_above_that_mixture_meV_per_atom": -18}, "measured": ["Measured on ZnAl2Te4 (defect chalcopyrite (uncertain), I-4): density 4.95 g/cm³.", "Measured on ZnAl2Te4 (chalcopyrite type, I-4): density 4.965 g/cm³ (calculated from X-ray cell)."], "notes_on_the_results": {"notes": ["Through its 4 Te, Zn shares corners with 8 Al. Through its 4 Te, Al shares corners with 4 Zn and 4 Al (Al–Te–Al 105°).", "The crystal lies 6 meV per atom above another structure of this formula, a measured one (COD 1537369) in space group I-4. That structure has a formation energy of −0.552 eV per atom and 30.4 Å³ per atom, and is listed with 7 atoms in its primitive cell. On its own mesh of k-points, that structure's gap is 2.0 eV in r²SCAN+rVV10.", "No moments survive from a start with parallel spins.", "The band gap is direct, at Γ. The valence bands are as high at a point near k = (0.12, 0.12, 0), to within 0.01 eV. Here k is in the reciprocal axes of the conventional cell."], "on_the_method": {"known_error": "On compounds with a large volume per atom in our tests, it missed measured formation enthalpies by 0.06 eV per atom and volumes by 1.7% on average. Its competing phases and elements may have used any of our builds. Put on one zero, their energies agreed within 0.13 meV per atom in nine of ten, but about one magnetic run in fifty ended in another state."}}, "run_times": {"relaxation_and_ground_state": ["The learned potential PET-MAD, first guess at the structure, which DFT may not use (7 atoms): 15 s on 4 vCPUs (AMD EPYC).", "Our DFT code, r²SCAN+rVV10 single point, 3 runs (7 atoms): from 7 s (36 k-points) to 14 s (48 k-points, spin-polarised) on 4 vCPUs (AMD EPYC), summing to 32 s.", "Our DFT code, r²SCAN+rVV10 relaxation (7 atoms, 48 k-points, 5 steps): 14 s on 4 vCPUs (AMD EPYC).", "Our DFT code, r²SCAN+rVV10 single point with band energies, 2 runs (7 atoms, 48 k-points): 12 s (bands at 14 k-points) and 15 s (bands at 55 k-points) on 4 vCPUs (AMD EPYC).", "Our DFT code, r²SCAN+rVV10+SOC single point with band energies, 2 runs (7 atoms, 36 k-points): 7 s (bands at 12 k-points) and 8 s (with a search for the band edges over many further k-points) on 16 vCPUs (AMD EPYC).", "Together these used 9.9 vCPU-minutes."]}}